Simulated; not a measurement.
{"formula": "Ca3LaPt2", "space_group": "Pmc2_1", "property": "plasma frequency and Fermi velocity", "method": {"name": "r²SCAN", "program": "The DFT code and BoltzTraP2 26.3.1", "known_error": "In our tests on 28 metals, its plasma frequencies missed the measured ones by 13% in the median and were mostly too high, most of all in the magnets Fe and FeSn, at 1.7 and 2.6 times the measured."}, "notes": ["BoltzTraP2 interpolated the bands from 300 irreducible k-points. The sums over the Fermi surface are at 300 K, without spin–orbit coupling. The plasma frequency is Drude's, unscreened. All electrons are taken to have one mean free path λ, which isn't calculated. Correlations that make electrons heavier are left out."], "structure": {"cell": {"a": 4.558, "b": 9.327, "c": 7.594}, "sites": [["Ca", "2a", 0, 0.0857, 0], ["Ca", "2a", 0, 0.3123, 0.3812], ["Ca", "2b", 0.5, 0.1709, 0.6644], ["La", "2b", 0.5, 0.4148, 0.0376], ["Pt", "2a", 0, 0.3698, 0.7721], ["Pt", "2b", 0.5, 0.1466, 0.2571]], "relaxed_in": "r²SCAN", "starting_structure": "a calculated one from the Alexandria database"}, "values": {"plasma_frequency_eV": 2.01, "rms_fermi_velocity_1e5_m_per_s": 2.4, "resistivity_times_mean_free_path_1e-16_ohm_m2": 31.5, "lowest_plasma_frequency_eV": 1.78, "highest_plasma_frequency_eV": 2.12, "resistivity_times_mean_free_path_along_best_axis_1e-16_ohm_m2": 27.3, "resistivity_times_mean_free_path_along_worst_axis_1e-16_ohm_m2": 42.6}, "ground_state": {"method": "r²SCAN", "program": "dft", "energy_above_hull_meV_per_atom": 47, "magnetic_order": "none"}, "notes_on_the_results": {"notes": ["The plasma frequency is 2.12 eV along c, 2.12 along a and 1.78 along b, with a root mean square of 2.01. On their own k-mesh, these sums have 0.73 states per eV and atom at the Fermi level.", "The resistivity times λ is 27.3 × 10⁻¹⁶ Ω m² along c, 28.5 along a and 42.6 along b, with a harmonic mean of 31.5."]}, "run_times": {"this_property": ["r²SCAN single point with band energies, 5 runs (12 atoms, 144 k-points): from 17 s (bands at 54 k-points) to 31 s (bands at 300 k-points) on 16 vCPUs, summing to 2.1 min.", "BoltzTraP2, band interpolation and Boltzmann transport, 3 runs (12 atoms): from 2 s (8 bands, 300 irreducible k-points) to 4 s (8 bands, 117 irreducible k-points) on 4 vCPUs (AMD EPYC), summing to 9 s.", "Together these used 35 vCPU-minutes."]}}